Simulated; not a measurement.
{"formula": "NaBaFeH6", "space_group": "F-43m", "property": "electric field gradients and quadrupole couplings", "method": {"name": "r²SCAN", "program": "dft", "known_error": "In our tests on 74 crystals, none a known magnet or with a U, 83 quadrupole couplings lay typically 10% from the measured ones, but small ones can be far off, and in four salts with nearly degenerate d orbitals Fe's Mössbauer splittings were mostly 1.6 to 3 times too large."}, "notes": ["The gradients are for atoms at rest. Vzz is the tensor's principal value of largest size. A coupling is the size of eQVzz/h, for the isotope's tabulated quadrupole moment Q (Stone, IAEA, INDC(NDS)-0833, 2021).", "The gradients are those of the magnetic state, whose order, uneven filling of the orbitals or slight distortion can give a site a gradient or an asymmetry that the structure's symmetry forbids. Where it makes a site's atoms differ, the largest is given. An NQR line leaves out the hyperfine field of that order, which would split it.", "Our tests had no ²H.", "The remaining notes are on the crystal's structure and ground state.", "r²SCAN can choose the wrong magnetic order, or give one to a crystal that really has none.", "r²SCAN puts the magnetic metals Cr, Fe and Co too low in energy beside many of their compounds, so this crystal's energy above the hull may be too high."], "caution": "The crystal's structure or ground state is in some doubt; see the notes after the results.", "values": {"sites": {"Na": {"Vzz_1e21_V_per_m2": 0.093, "asymmetry": 0.0, "isotope": "23Na", "quadrupole_coupling_size_MHz": 0.233, "highest_NQR_line_MHz": 0.116}, "Ba": {"Vzz_1e21_V_per_m2": 1.41, "asymmetry": 0.0, "isotope": "137Ba", "quadrupole_coupling_size_MHz": 8.02, "highest_NQR_line_MHz": 4.01}, "Fe": {"Vzz_1e21_V_per_m2": -16.5, "asymmetry": 0.0}, "H": {"Vzz_1e21_V_per_m2": 0.88, "asymmetry": 0.29, "Vzz_axis": "along ⟨100⟩ (towards a neighbouring Fe)", "isotope": "2H", "quadrupole_coupling_size_MHz": 0.061, "highest_NQR_line_MHz": 0.05}}}, "structure": {"cell": {"a": 7.645}, "sites": [["Na", "4a", 0, 0, 0], ["Ba", "4b", 0.5, 0.5, 0.5], ["Fe", "4c", 0.25, 0.25, 0.25], ["H", "24g", 0.0414, 0.25, 0.25]], "relaxed_in": "r²SCAN", "starting_structure": "a calculated one, made by putting other elements into a structure from the Materials Project or the Crystallography Open Database and relaxing it with the learned potential PET-OMat"}, "ground_state": {"method": "r²SCAN", "program": "dft", "energy_above_hull_meV_per_atom": 31, "magnetic_order": "ferromagnetic", "kind_of_order_is_decided_in_this_method": false}, "notes_on_the_results": {"notes": ["The remaining notes are on the crystal's structure and ground state.", "The magnetic order is undecided, since the lowest states are too close to rank with confidence.", "The gap depends on the order: in r²SCAN and on the same k-points, another state, with opposed spins and no net moment, has a gap that is 0.17 eV wider.", "A distortion to a lower symmetry strains the crystal by up to 1.8% and shifts atoms by up to 0.03 Å, which is averaged out in the structure that is given.", "Without a U, the gap in r²SCAN of a compound with moments on an open d shell can be several times too narrow."]}, "run_times": {"this_property": ["r²SCAN single point with electric field gradients (18 atoms, 245 k-points, spin-polarised): 8 s on 16 vCPUs (AMD EPYC)."]}}